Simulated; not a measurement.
{"formula": "Ca2RuRhSi2", "space_group": "P-4m2", "property": "electric field gradients and quadrupole couplings", "method": {"name": "r²SCAN", "program": "dft", "known_error": "In our tests on 74 crystals, 83 quadrupole couplings of various elements lay typically 10% from the measured ones, and within 25% four times in five, though small ones can be far off."}, "notes": ["The gradients are for atoms at rest. Vzz is the tensor's principal value of largest size. A coupling is the size of eQVzz/h, for the isotope's tabulated quadrupole moment Q (Stone, IAEA, INDC(NDS)-0833, 2021)."], "caution": "Some of these results are doubtful; see the notes after them.", "values": {"sites": {"Ca": {"Vzz_1e21_V_per_m2": -1.04, "asymmetry": 0.17, "Vzz_axis": "along c (towards a neighbouring Si)", "isotope": "43Ca", "quadrupole_coupling_size_MHz": 1.03, "highest_NQR_line_MHz": 0.219}, "Ru": {"Vzz_1e21_V_per_m2": 4.56, "asymmetry": 0.0, "isotope": "101Ru", "quadrupole_coupling_size_MHz": 50.7, "highest_NQR_line_MHz": 15.2}, "Rh": {"Vzz_1e21_V_per_m2": 5.69, "asymmetry": 0.0}, "Si": {"Vzz_1e21_V_per_m2": -0.73, "asymmetry": 0.55}}}, "structure": {"cell": {"a": 4.185, "c": 6.767}, "sites": [["Ca", "2g", 0, 0.5, 0.3257], ["Ru", "1a", 0, 0, 0], ["Rh", "1b", 0.5, 0.5, 0], ["Si", "2g", 0, 0.5, 0.824]], "relaxed_in": "r²SCAN", "starting_structure": "a calculated one from the Open Quantum Materials Database"}, "ground_state": {"method": "r²SCAN", "program": "dft", "energy_above_hull_meV_per_atom": 0, "magnetic_order": "none"}, "notes_on_the_results": {"notes": ["At Ru, Rh and Si, a coarser mesh of k-points may change the gradient by up to a quarter, or by 0.04 × 10²¹ V/m² where it is small."]}, "run_times": {"this_property": ["r²SCAN single point with electric field gradients (6 atoms, 3,200 k-points): 14 s on 16 vCPUs (AMD EPYC).", "r²SCAN single point with electric field gradients (6 atoms, 1,536 k-points): 27 s on 4 vCPUs (AMD EPYC).", "Together these used 5.5 vCPU-minutes."]}}